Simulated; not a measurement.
{"material": "Na(110) on TaB(111) (CrB structure)", "family": "metal films on borides", "design": {"metal": "Na(110)", "substrate": "TaB(111)"}, "interface": "Na(110) on TaB(111) (CrB structure)", "metal_structure": "bcc", "model": "A clean film on a clean face, at 0 K. It is strained to a common cell with at least six of its atoms to a layer, and never to a smaller one or a multiple of that, even where the two lattices match, so it usually meets the face at many different sites. The work of adhesion is the work to part them, or twice the metal's surface energy if that is less. The contact angle follows from it by the Young–Dupré equation.", "method": "r²SCAN+rVV10 with PAW at 450 eV, in the DFT code. The learned potential PET-MAD searched for the face's reconstruction and the film's placing, and DFT relaxed the lowest that it found, with the ceramic's lower half held and the film's outer layers rigid. There is no dipole correction. Each material's crystal and surface energy, and an insulator's band edges, were calculated once beforehand, and aren't among this design's timed runs.", "check_against_measurements": {"summary": "The work of adhesion was compared with published wetting, mostly read at second hand (Samsonov 1973, Passerone 2006 and 2007, and others). Nearly all is of liquid drops, whose works were divided by 0.78, the median ratio of the liquids' measured tensions to the calculated surface energies. On 18 pairs, changes were 1.21 J/m² off, against 1.36 for predicting none. All 18 were calculated to wet fully, though 13 were measured at over 90°, perhaps on oxidised faces. Each value is then twice the metal's surface energy, whatever the substrate. With one disputed pair, Cu on TiB₂, the method is no better than predicting no change. The height is unchecked. Those pairs are all on TiB₂, ZrB₂ and HfB₂, so the other borides are unchecked, as are films of Sb, Bi and compounds.", "properties": {"work of adhesion": {"bar": "missed, with an error in a change of 1.21 J/m² where at most 0.45 was allowed, and 55% of signs right where 80% were needed", "least_change_taken_as_resolved": "1.3 J/m²"}}}, "caution": "Some of these results are doubtful; see the notes after them.", "work_of_adhesion_J_per_m2": 0.53, "work_to_part_J_per_m2": 1.36, "work_to_part_before_sides_relax_J_per_m2": 1.47, "work_to_part_by_PET_MAD_J_per_m2": 1.28, "contact_angle_degrees": 0, "metal_surface_energy_J_per_m2": 0.26, "ceramic_surface_energy_mean_of_both_faces_J_per_m2": 3.65, "first_layer_above_highest_ceramic_atom_angstrom": 2.33, "first_layer_to_nearest_ceramic_atom": {"Na–B": {"least_angstrom": 2.53, "mean_angstrom": 2.75}, "Na–Ta": {"least_angstrom": 3.17, "mean_angstrom": 3.31}}, "in_the_top_angstrom_of_a_cell_of_the_bare_face": "2 B and 2 Ta", "area_angstrom2": 122.1, "film_principal_strains": [0.0087, -0.034], "angle_as_laid_between_film_shortest_in_plane_bond_and_face_shortest_repeat_degrees": 29.5, "k_mesh": [3, 2, 1], "crystals": ["TaB is indexed in Cmcm, with a = 3.272 Å, b = 8.666 Å, c = 3.150 Å, as DFT relaxed it. It started from the Crystallography Open Database's entry 2310099, which PET-MAD relaxed first."], "structure_relaxed_by_PET_MAD": {"cell_angstrom": [[-8.108, 4.393, 0.0], [-3.467, -13.178, 0.0], [0.0, 0.0, 29.849]], "elements": ["B", "B", "B", "B", "B", "B", "Ta", "Ta", "Ta", "Ta", "Ta", "Ta", "Ta", "Ta", "Ta", "Ta", "Ta", "Ta", "B", "B", "B", "B", "B", "B", "B", "B", "B", "B", "B", "B", "Ta", "Ta", "Ta", "Ta", "Ta", "Ta", "Ta", "Ta", "Ta", "Ta", "Ta", "Ta", "B", "B", "B", "B", "B", "B", "B", "B", "B", "B", "B", "B", "Ta", "Ta", "Ta", "Ta", "Ta", "Ta", "Ta", "Ta", "Ta", "Ta", "Ta", "Ta", "B", "B", "B", "B", "B", "B", "B", "B", "B", "B", "B", "B", "Ta", "Ta", "Ta", "Ta", "Ta", "Ta", "Ta", "Ta", "Ta", "Ta", "Ta", "Ta", "B", "B", "B", "B", "B", "B", "Na", "Na", "Na", "Na", "Na", "Na", "Na", "Na", "Na", "Na", "Na", "Na", "Na", "Na", "Na", "Na", "Na", "Na", "Na", "Na", "Na", "Na", "Na", "Na", "Na", "Na", "Na", "Na", "Na", "Na", "Na", "Na", "Na", "Na", "Na", "Na", "Na", "Na", "Na", "Na"], "positions_angstrom": [[-5.724, -4.854, 5.5], [-10.356, -4.854, 5.5], [-4.569, -0.462, 5.5], [-9.2, -0.462, 5.5], [-6.88, -9.247, 5.5], [-8.044, 3.931, 5.5], [-2.296, -6.908, 5.654], [-6.928, -6.908, 5.654], [-1.14, -2.515, 5.654], [-5.772, -2.515, 5.654], [-3.452, -11.3, 5.654], [-4.616, 1.878, 5.654], [-4.594, -8.632, 6.122], [-9.225, -8.632, 6.122], [-3.438, -4.24, 6.122], [-8.069, -4.24, 6.122], [-2.282, 0.153, 6.122], [-6.914, 0.153, 6.122], [-4.687, -6.254, 6.036], [-9.319, -6.254, 6.036], [-3.531, -1.862, 6.036], [-8.163, -1.862, 6.036], [-5.843, -10.647, 6.036], [-7.007, 2.531, 6.036], [-5.702, -7.149, 7.627], [-10.334, -7.149, 7.627], [-4.546, -2.756, 7.627], [-9.178, -2.756, 7.627], [-3.39, 1.636, 7.627], [-8.022, 1.636, 7.627], [-5.806, -4.769, 7.821], [-10.438, -4.769, 7.821], [-4.65, -0.377, 7.821], [-9.282, -0.377, 7.821], [-6.962, -9.162, 7.821], [-8.126, 4.016, 7.821], [-3.451, -6.524, 8.265], [-8.083, -6.524, 8.265], [-2.296, -2.131, 8.265], [-6.927, -2.131, 8.265], [-4.607, -10.916, 8.265], [-5.771, 2.262, 8.265], [-4.722, -8.538, 8.452], [-9.354, -8.538, 8.452], [-3.566, -4.145, 8.452], [-8.198, -4.145, 8.452], [-2.41, 0.248, 8.452], [-7.042, 0.248, 8.452], [-4.541, -5.029, 9.853], [-9.171, -5.031, 9.854], [-3.384, -0.638, 9.856], [-8.016, -0.639, 9.846], [-5.696, -9.424, 9.846], [-10.328, -9.421, 9.852], [-5.804, -7.047, 10.03], [-10.436, -7.047, 10.036], [-4.648, -2.654, 10.037], [-9.279, -2.655, 10.032], [-3.491, 1.737, 10.032], [-8.124, 1.739, 10.03], [-3.45, -8.8, 10.455], [-8.082, -8.801, 10.434], [-2.295, -4.408, 10.435], [-6.925, -4.404, 10.443], [-1.138, -0.01, 10.448], [-5.77, -0.015, 10.456], [-3.56, -6.422, 10.654], [-8.188, -6.419, 10.646], [-2.403, -2.026, 10.651], [-7.031, -2.026, 10.653], [-4.711, -10.812, 10.656], [-5.881, 2.364, 10.653], [-4.537, -7.307, 12.18], [-9.167, -7.319, 12.216], [-3.379, -2.925, 12.214], [-8.017, -2.905, 12.216], [-5.694, -11.689, 12.209], [-6.857, 1.48, 12.182], [-4.65, -4.94, 12.212], [-9.271, -4.939, 12.207], [-3.484, -0.544, 12.214], [-8.124, -0.534, 12.189], [-5.806, -9.32, 12.19], [-10.437, -9.33, 12.213], [-2.304, -6.669, 12.622], [-6.932, -6.664, 12.606], [-1.144, -2.273, 12.611], [-5.772, -2.281, 12.633], [-3.448, -11.062, 12.636], [-4.624, 2.118, 12.615], [-3.485, -8.711, 12.795], [-8.109, -8.72, 12.732], [-2.315, -4.329, 12.732], [-6.98, -4.308, 12.761], [-1.19, 0.09, 12.773], [-5.807, 0.074, 12.8], [-10.406, -11.724, 14.901], [-12.411, -9.152, 15.308], [-11.69, -15.009, 15.05], [-10.082, -17.842, 15.292], [-16.151, -9.494, 15.282], [-14.633, -12.554, 15.04], [-13.689, -18.062, 15.261], [-12.28, -21.246, 15.048], [-16.31, -16.283, 14.888], [-14.014, -6.526, 14.977], [-7.132, -9.701, 18.237], [-10.64, -9.348, 18.404], [-9.8, -12.861, 18.43], [-8.819, -16.251, 18.322], [-14.32, -8.814, 18.447], [-13.254, -12.264, 18.29], [-12.504, -15.952, 18.386], [-11.547, -19.406, 18.352], [-16.016, -15.364, 18.357], [-15.212, -19.088, 18.288], [-8.553, -11.207, 21.373], [-12.142, -10.768, 21.373], [-11.214, -14.282, 21.373], [-10.286, -17.796, 21.373], [-15.732, -10.329, 21.373], [-14.804, -13.843, 21.373], [-13.876, -17.357, 21.373], [-12.948, -20.871, 21.373], [-17.466, -16.918, 21.373], [-13.07, -7.254, 21.373], [-7.222, -9.67, 24.349], [-10.812, -9.231, 24.349], [-9.884, -12.745, 24.349], [-8.956, -16.259, 24.349], [-14.401, -8.792, 24.349], [-13.473, -12.306, 24.349], [-12.545, -15.82, 24.349], [-11.617, -19.334, 24.349], [-16.135, -15.38, 24.349], [-15.207, -18.894, 24.349]]}, "structure_relaxed_by_DFT": {"cell_angstrom": [[-8.108, 4.393, 0.0], [-3.467, -13.178, 0.0], [0.0, 0.0, 29.849]], "elements": ["B", "B", "B", "B", "B", "B", "Ta", "Ta", "Ta", "Ta", "Ta", "Ta", "Ta", "Ta", "Ta", "Ta", "Ta", "Ta", "B", "B", "B", "B", "B", "B", "B", "B", "B", "B", "B", "B", "Ta", "Ta", "Ta", "Ta", "Ta", "Ta", "Ta", "Ta", "Ta", "Ta", "Ta", "Ta", "B", "B", "B", "B", "B", "B", "B", "B", "B", "B", "B", "B", "Ta", "Ta", "Ta", "Ta", "Ta", "Ta", "Ta", "Ta", "Ta", "Ta", "Ta", "Ta", "B", "B", "B", "B", "B", "B", "B", "B", "B", "B", "B", "B", "Ta", "Ta", "Ta", "Ta", "Ta", "Ta", "Ta", "Ta", "Ta", "Ta", "Ta", "Ta", "B", "B", "B", "B", "B", "B", "Na", "Na", "Na", "Na", "Na", "Na", "Na", "Na", "Na", "Na", "Na", "Na", "Na", "Na", "Na", "Na", "Na", "Na", "Na", "Na", "Na", "Na", "Na", "Na", "Na", "Na", "Na", "Na", "Na", "Na", "Na", "Na", "Na", "Na", "Na", "Na", "Na", "Na", "Na", "Na"], "positions_angstrom": [[-5.724, -4.854, 5.5], [-10.356, -4.854, 5.5], [-4.569, -0.462, 5.5], [-9.2, -0.462, 5.5], [-6.88, -9.247, 5.5], [-8.044, 3.931, 5.5], [-2.296, -6.908, 5.654], [-6.928, -6.908, 5.654], [-1.14, -2.515, 5.654], [-5.772, -2.515, 5.654], [-3.452, -11.3, 5.654], [-4.616, 1.878, 5.654], [-4.594, -8.632, 6.122], [-9.225, -8.632, 6.122], [-3.438, -4.24, 6.122], [-8.069, -4.24, 6.122], [-2.282, 0.153, 6.122], [-6.914, 0.153, 6.122], [-4.687, -6.254, 6.036], [-9.319, -6.254, 6.036], [-3.531, -1.862, 6.036], [-8.163, -1.862, 6.036], [-5.843, -10.647, 6.036], [-7.007, 2.531, 6.036], [-5.702, -7.149, 7.627], [-10.334, -7.149, 7.627], [-4.546, -2.756, 7.627], [-9.178, -2.756, 7.627], [-3.39, 1.636, 7.627], [-8.022, 1.636, 7.627], [-5.806, -4.769, 7.821], [-10.438, -4.769, 7.821], [-4.65, -0.377, 7.821], [-9.282, -0.377, 7.821], [-6.962, -9.162, 7.821], [-8.126, 4.016, 7.821], [-3.451, -6.524, 8.265], [-8.083, -6.524, 8.265], [-2.296, -2.131, 8.265], [-6.927, -2.131, 8.265], [-4.607, -10.916, 8.265], [-5.771, 2.262, 8.265], [-4.722, -8.538, 8.452], [-9.354, -8.538, 8.452], [-3.566, -4.145, 8.452], [-8.198, -4.145, 8.452], [-2.41, 0.248, 8.452], [-7.042, 0.248, 8.452], [-4.55, -5.035, 9.839], [-9.179, -5.035, 9.836], [-3.392, -0.643, 9.839], [-8.022, -0.643, 9.829], [-5.702, -9.428, 9.83], [-10.337, -9.428, 9.839], [-5.822, -7.042, 10.033], [-10.452, -7.044, 10.039], [-4.664, -2.651, 10.039], [-9.295, -2.65, 10.036], [-3.508, 1.743, 10.036], [-8.142, 1.743, 10.034], [-3.463, -8.791, 10.454], [-8.098, -8.791, 10.444], [-2.31, -4.399, 10.444], [-6.94, -4.395, 10.451], [-1.152, -0.003, 10.454], [-5.783, -0.005, 10.456], [-3.567, -6.418, 10.648], [-8.192, -6.415, 10.639], [-2.404, -2.023, 10.644], [-7.037, -2.021, 10.643], [-4.717, -10.807, 10.646], [-5.887, 2.368, 10.647], [-4.574, -7.324, 12.203], [-9.212, -7.33, 12.238], [-3.424, -2.937, 12.24], [-8.059, -2.92, 12.26], [-5.733, -11.704, 12.247], [-6.892, 1.461, 12.205], [-4.671, -4.95, 12.176], [-9.292, -4.945, 12.165], [-3.505, -0.551, 12.171], [-8.141, -0.547, 12.149], [-5.822, -9.332, 12.153], [-10.457, -9.342, 12.178], [-2.335, -6.665, 12.626], [-6.975, -6.662, 12.623], [-1.186, -2.275, 12.631], [-5.808, -2.277, 12.636], [-3.483, -11.059, 12.639], [-4.654, 2.121, 12.618], [-3.522, -8.719, 12.793], [-8.142, -8.727, 12.75], [-2.354, -4.336, 12.746], [-7.012, -4.314, 12.774], [-1.222, 0.079, 12.778], [-5.843, 0.066, 12.8], [-10.387, -11.696, 14.923], [-12.384, -9.108, 15.337], [-11.688, -14.919, 15.086], [-10.074, -17.832, 15.331], [-16.043, -9.441, 15.258], [-14.73, -12.612, 15.087], [-13.658, -18.056, 15.235], [-12.363, -21.272, 15.1], [-16.309, -16.249, 14.905], [-14.031, -6.405, 15.036], [-7.149, -9.737, 18.235], [-10.655, -9.345, 18.401], [-9.785, -12.818, 18.381], [-8.847, -16.228, 18.275], [-14.313, -8.822, 18.428], [-13.274, -12.274, 18.257], [-12.501, -15.923, 18.358], [-11.521, -19.415, 18.315], [-16.015, -15.39, 18.31], [-15.173, -19.09, 18.243], [-8.548, -11.205, 21.351], [-12.138, -10.765, 21.351], [-11.21, -14.279, 21.351], [-10.282, -17.794, 21.351], [-15.727, -10.326, 21.351], [-14.799, -13.84, 21.351], [-13.871, -17.354, 21.351], [-12.943, -20.868, 21.351], [-17.461, -16.915, 21.351], [-13.066, -7.251, 21.351], [-7.217, -9.667, 24.327], [-10.807, -9.228, 24.327], [-9.879, -12.742, 24.327], [-8.951, -16.256, 24.327], [-14.396, -8.789, 24.327], [-13.468, -12.303, 24.327], [-12.54, -15.817, 24.327], [-11.612, -19.331, 24.327], [-16.13, -15.378, 24.327], [-15.202, -18.892, 24.327]]}, "work_of_adhesion_is_capped": "The calculated work to part is larger than the metal's own work of cohesion, so the work of adhesion is the latter. The work to part is the interface's, and a margin of under about 0.1 J/m² doesn't settle which would break first.", "notes_on_the_results": {"warnings": ["The first layer's atoms have moved sideways against one another by 1.1 Å in rms, so that layer has turned or rearranged under the rest of the film, and the results are for that structure. In PET-MAD this placing takes 1.28 J/m² to part, against a median of 1.27 for all 16."]}, "run_times": ["search of a film's placings with PET-MAD (136 atoms): 100 s on 16 vCPUs (Intel Xeon).", "r²SCAN+rVV10 relaxation of a slab, 5 runs (40 to 136 atoms): 27 to 376 s each on 16 vCPUs (AMD EPYC, Intel Xeon)."]}